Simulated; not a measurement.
{"formula": "BaMo6O10", "space_group": "Pnma", "property": "a calculation that gave no result", "of": {"calculation": "the spins' linear response", "settings": {"transition": "Curie", "functional": "r2SCAN"}}, "method": {"name": "the spins' linear response, for the crystal as relaxed in r²SCAN+U (U = 2.7 eV on Mo)", "program": "our DFT code"}, "notes": ["The remaining notes are on the crystal's structure and ground state.", "In r²SCAN+U, our DFT code puts Mo₂O₃, of which our lists have no measured sample, 0.2 eV per Mo below a mixture of Mo and MoO₂, with the metal at its fitted energy. VASP, whose U acts on other orbitals, puts it 0.1 eV above. So the energy of a reaction in which trivalent Mo changes its valence is unsure by a few tenths of an eV per Mo, which can bear on the energy above the hull.", "A non-collinear magnetic order, of which none was calculated, may be lower.", "The gap in r²SCAN+U may be too narrow, but a U on Mo or W can also open a gap in a crystal that is really a metal.", "r²SCAN+U can choose the wrong magnetic order, or give one to a crystal that really has none."], "caution": "The crystal's structure or ground state is in some doubt; see the notes after the results.", "structure": {"cell": {"a": 10.376, "b": 8.844, "c": 9.407}, "sites": [["Ba", "4c", 0.1012, 0.25, 0.0126], ["Mo", "4c", 0.2842, 0.25, 0.6339], ["Mo", "4c", 0.4619, 0.25, 0.116], ["Mo", "8d", 0.0491, 0.0913, 0.6385], ["Mo", "8d", 0.2108, 0.0996, 0.3868], ["O", "4c", 0.285, 0.25, 0.2505], ["O", "4c", 0.4649, 0.25, 0.7363], ["O", "8d", 0.0445, 0.0861, 0.2602], ["O", "8d", 0.1383, 0.5925, 0.0068], ["O", "8d", 0.1231, 0.5731, 0.4948], ["O", "8d", 0.2139, 0.0852, 0.7629]], "relaxed_in": "r²SCAN+U (U = 2.7 eV on Mo)", "starting_structure": "a calculated one from the Open Quantum Materials Database"}, "ground_state": {"method": "r²SCAN+U", "program": "our DFT code", "energy_above_hull_meV_per_atom": 171, "magnetic_order": "ferrimagnetic", "kind_of_order_is_decided_in_this_method": false}, "notes_on_the_results": {"notes": ["The calculation in r²SCAN gave no ordering temperature. The response leaves out the U with which the crystal was relaxed. In this calculation its electrons settled in a metallic state, which is probably not their lowest, so there are no values.", "The remaining notes are on the crystal's structure and ground state.", "The lowest calculated mixture of competing phases rests on the fitted energy of Mo, with which that metal's compounds are usually off by 0.1 eV for each of its atoms, and seldom by over 0.3. Alloys and other metal-rich compounds of Mo are left out in r²SCAN+U, and one of them might lower the mixture.", "The magnetic order is undecided, since the lowest states are too close to rank with confidence.", "A U works against bonds between atoms of Mo or W, and favours moments in their place: in our tests with r²SCAN, it removed the pairs of MoO₂'s measured structure, and took the real La₂Mo₂O₇ from 9 to 67 meV per atom above the hull. This crystal has such bonds, so its energy above the hull is probably too high. Here such atoms have moments and lie near enough to bond, so those moments, the structure and any gap may be false."]}, "run_times": {"this_calculation": ["Our DFT code, r²SCAN single point (68 atoms, 3×3×3 k-mesh, spin-polarised, light settings): 58 s on 16 vCPUs (AMD EPYC)."]}}